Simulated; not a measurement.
{"formula": "Nd4Al2O9", "space_group": "P2_1/c", "property": "band gap under pressure", "method": {"name": "r²SCAN, from cells of slightly less and more volume with the shape and atoms relaxed, at 0 K", "program": "our DFT code", "known_error": "In our tests of r²SCAN on nine mostly stiff crystals without moments, the gap's dE/d ln V was on average 1.0 eV from the measured one and its dE/dP 7 meV per GPa, though a soft crystal's error per GPa can be many times that; none of those tests used our PAW files with 4f in the core."}, "notes": ["With 4f held in the core, the band edges are those of the other electrons, and the real crystal may have a 4f level between them.", "The remaining notes are on the crystal's structure and ground state.", "Nd is calculated as trivalent, with its 4f electrons held in the core, so their moment and levels are left out. Its PAW file is pslibrary's, regenerated with an added f projector that was set by agreement with VASP.", "The gap in r²SCAN is usually too narrow, but the 4f levels that are left out, above all Pr's and Tb's, can really lie inside a wide gap, and make the real one narrower still."], "values": {"gap_slope_with_pressure_meV_per_GPa": 30.6, "gap_slope_with_log_volume_eV": -3.9, "least_direct_gap_slope_with_log_volume_eV": -3.9, "hydrostatic_bulk_modulus_GPa": 128}, "structure": {"cell": {"a": 7.76, "b": 10.898, "c": 11.36, "beta": 109.46}, "sites": [["Nd", "4e", 0.0246, 0.1004, 0.289], ["Nd", "4e", 0.1662, 0.6248, 0.571], ["Nd", "4e", 0.3351, 0.1226, 0.9127], ["Nd", "4e", 0.473, 0.5846, 0.188], ["Al", "4e", 0.1518, 0.1905, 0.6199], ["Al", "4e", 0.2759, 0.6925, 0.8707], ["O", "4e", 0.0651, 0.7414, 0.8816], ["O", "4e", 0.0675, 0.0087, 0.8965], ["O", "4e", 0.1403, 0.2287, 0.4685], ["O", "4e", 0.2019, 0.0392, 0.6743], ["O", "4e", 0.268, 0.7226, 0.2366], ["O", "4e", 0.2819, 0.2201, 0.2472], ["O", "4e", 0.2819, 0.5374, 0.8343], ["O", "4e", 0.4188, 0.7348, 0.0187], ["O", "4e", 0.4238, 0.0037, 0.1068]], "relaxed_in": "r²SCAN", "starting_structure": "a calculated one from the Materials Project"}, "ground_state": {"method": "r²SCAN", "program": "our DFT code", "energy_above_hull_meV_per_atom": 23, "band_gap_eV": 4.59, "magnetic_order_without_4f_moments": "none"}, "notes_on_the_results": {"notes": ["With 2% less and more volume (steps of 0.02 in ln V), and the shape and atoms relaxed, the pressure changes by +2.63 and −2.48 GPa, which is a bulk modulus of 128 GPa. Each 1% of volume changes a by 0.32%, b by 0.27% and c by 0.40%, and the angles too.", "The r²SCAN gap changes by +81 meV when squeezed and by −75 meV when stretched, so dE/d ln V is −3.90 eV and dE/dP is 30.6 meV per GPa.", "The gap stays direct, so the least direct gap has nearly the same slope."]}, "run_times": {"this_property": ["Our DFT code, r²SCAN relaxation in a fixed cell, 7 runs (60 atoms, 48 k-points): from 64 s (1 step) to 3.1 min (5 steps) on 16 vCPUs (Intel Xeon), summing to 14 min.", "Our DFT code, r²SCAN single point with band energies, 3 runs (60 atoms, 12 k-points, bands at 22 k-points): 14 to 31 s each on 16 vCPUs, summing to 73 s.", "Together these used 4.1 vCPU-hours."]}}